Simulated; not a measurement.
{"material": "amorphous Hf₄₄Si₃₅Al₂₁ oxide", "nominal_atomic_percent": {"Al": 7.25, "Hf": 15.2, "O": 65.46, "Si": 12.09}, "how_its_cells_were_made": "The learned potential PET-MAD-S 1.6 cooled 6 melts of about 99 atoms (starting temperature 4300 to 4500 K) at 95 to 99 K/ps, with its pressure corrected to DFT's, to 45% of their starting temperature, and then to 300 K in a few ps. VASP, in r²SCAN+rVV10 without spin, then relaxed each glass's atoms and volume at 0 K. Springs kept the hot anions from pairing. So fast a quench leaves more disorder than a real glass has, and the composition may really crystallise or unmix.", "cell": "Number 5 of 6. One cell's values scatter about the glass's.", "atoms_in_the_cell": {"Al": 8, "Hf": 15, "O": 66, "Si": 12}, "structure": {"method": "A learned potential's quench, last relaxed in r²SCAN+rVV10 by our DFT code.", "cubic_cell_side_angstrom": 10.749, "positions_angstrom": {"Al": [[4.28, 3.74, 3.68], [10.69, 5.13, 7.53], [3.75, 9.91, 0.31], [7.16, 2.35, 4.07], [1.1, 7.61, 7.22], [4.18, 7.62, 8.95], [5.2, 0.37, 8.79], [9.95, 6.38, 9.83]], "Hf": [[5.3, 6.92, 4.84], [0.81, 6.42, 2.2], [7.08, 10.34, 4.79], [2.57, 2.71, 0.88], [9.83, 10.7, 7.56], [2.06, 2.37, 8.29], [8.73, 5.34, 3.51], [4.57, 1.13, 6.17], [8.18, 2.01, 10.32], [2.15, 9.97, 8.5], [2.62, 4.63, 6.09], [4.51, 0.71, 2.94], [4.34, 6.84, 1.36], [10.21, 8.85, 4.46], [1.52, 9.99, 1.83]], "O": [[1.86, 9.95, 10.47], [6.59, 8.47, 5.65], [10.7, 4.64, 3.13], [1.17, 6.04, 6.27], [3.26, 3.5, 9.78], [3.16, 0.64, 1.21], [9.75, 7.0, 3.68], [3.56, 5.18, 7.71], [0.93, 0.82, 7.86], [8.97, 1.52, 3.5], [3.68, 8.03, 5.0], [7.8, 5.1, 1.86], [3.48, 0.89, 8.64], [6.53, 0.93, 3.15], [10.69, 6.74, 8.29], [5.15, 7.5, 7.46], [1.23, 4.36, 0.85], [1.28, 2.26, 2.37], [6.42, 0.51, 10.03], [7.8, 3.12, 8.77], [8.53, 9.72, 3.29], [3.04, 10.38, 6.3], [5.36, 10.17, 1.32], [1.07, 3.8, 7.34], [6.78, 1.4, 5.57], [10.73, 6.83, 0.55], [3.22, 2.67, 6.61], [3.24, 8.59, 1.31], [6.16, 3.65, 3.25], [1.02, 2.36, 10.11], [4.38, 2.11, 4.46], [0.37, 9.17, 7.84], [5.58, 4.44, 9.14], [5.72, 10.25, 7.3], [4.39, 5.09, 4.91], [5.51, 7.22, 2.97], [0.81, 8.42, 2.77], [2.74, 6.15, 2.24], [5.56, 1.98, 7.92], [5.64, 7.45, 10.22], [0.34, 2.7, 4.76], [7.33, 8.55, 8.41], [1.25, 8.63, 5.48], [6.75, 2.89, 0.73], [2.6, 8.0, 8.12], [7.99, 0.49, 1.19], [9.02, 0.56, 9.19], [9.47, 1.37, 6.2], [8.29, 3.65, 4.74], [10.44, 0.01, 1.64], [10.36, 4.63, 9.46], [2.74, 10.22, 3.61], [9.57, 2.98, 0.58], [4.3, 9.5, 9.43], [7.34, 5.91, 5.0], [6.51, 4.11, 6.72], [8.25, 6.62, 9.92], [7.55, 8.94, 0.25], [5.05, 10.38, 4.64], [5.18, 5.01, 1.26], [4.04, 2.77, 2.17], [3.61, 6.21, 10.02], [0.12, 0.04, 4.29], [9.12, 5.01, 6.78], [8.96, 9.55, 5.91], [2.39, 4.01, 4.02]], "Si": [[0.11, 3.64, 10.64], [10.15, 1.4, 4.77], [9.06, 0.23, 2.39], [6.46, 4.15, 1.65], [6.22, 8.67, 7.23], [7.19, 7.79, 9.89], [2.74, 9.34, 5.05], [6.78, 10.31, 0.55], [7.82, 4.66, 5.99], [6.35, 3.39, 8.17], [4.01, 4.84, 9.22], [0.99, 3.39, 3.47]]}}, "density": {"method": "The volume that VASP's r²SCAN+rVV10 gave after the learned potential's quench.", "known_error": "It was 4% from the measured density (root mean square) in 45 oxide glasses and dense films.", "g_per_cm3": 5.73}, "thermal_conductivity": {"method": "Calculated by the harmonic theory of Allen and Feldman, in r²SCAN+rVV10 without spin, by our plane-wave PAW DFT code. That relaxed the cell's atoms again at its volume, to 0.003 eV/Å, and found its force constants by perturbation theory, at 500 eV and Γ. They were interpolated to 4×4×4 wavevectors, with the long-ranged forces of the Born charges. A mode's diffusivity sums its couplings to the others by the heat flux, and we gave that sum's delta function a Gaussian's standard deviation of 1.3 meV, which is four spacings of the lower half of the modes. The modes have Bose–Einstein statistics, and the structure is frozen at every temperature. Anharmonicity, the long free paths of sound waves, any electrons' heat and a film's interfaces are left out.", "known_error": "It usually reads low, and it failed its check on films. For about 55 bulk oxide glasses at room temperature, it gave a median 0.8 of the measured value, and 0.65 to 1.1 for eight in ten. About a quarter of those were measured as diffusivities, which we multiplied by our own heat capacities. For 19 oxide and nitride films the median was 0.8 too, but that range was 0.5 to 1.6, and it predicted the changes between one laboratory's films no better than assuming none. In–Zn and In–Ga–Zn oxides read 0.45 to 0.75, and no oxide of Hf or Zr could be checked. Other temperatures are nearly unchecked, and the cold values can be much lower still, as Si₃N₄'s was at 100 K.", "at_300_k_w_per_m_k": 0.716, "along_x_y_and_z_at_300_k_w_per_m_k": [0.737, 0.725, 0.685], "by_temperature_w_per_m_k": {"100 K": 0.328, "150 K": 0.468, "200 K": 0.575, "250 K": 0.655, "300 K": 0.716, "400 K": 0.796, "500 K": 0.844, "600 K": 0.874}}, "dielectric_response": {"method": "Perturbation theory in r²SCAN+rVV10 by our DFT code, on a shifted 2×2×2 mesh, with the ions' part from the harmonic modes at Γ. One soft mode can dominate that part in a cell.", "known_error": "These weren't themselves checked against measurements. In 356 oxide cells both constants were a median 2% above those of a method in VASP, whose static constant erred by about 25% against measured oxides. That one was 1.6 to 1.8 times too high for five of nine films with much La or Zr, and only 0.4 to 0.6 of the four highest measured constants, those of Nb₂O₅, SrTa₂O₆, LaLuO₃ and a bismuth borate.", "electronic_dielectric_constant": 3.27, "static_dielectric_constant": 10.8, "mean_born_charges_e": {"Al": 2.96, "Hf": 4.66, "O": -2.04, "Si": 3.41}}, "run_times": ["r²SCAN+rVV10 relaxation, perturbation theory with a field and Allen–Feldman sums in our DFT code (101 atoms): 608 s on 16 vCPUs (AMD EPYC)."]}